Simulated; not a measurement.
{"formula": "KLi2SbI6", "space_group": "R-3", "property": "refractive index and optical absorption", "method": {"name": "r²SCAN with spin–orbit coupling, by independent particles, with the shift that would give HSE06's gap without the coupling, and without excitons, local fields or phonons", "program": "dft", "known_error": "In our tests it missed 15 measured gaps of compounds of Tl, Pb or Bi by 0.4 eV on average, mostly too low, and eight refractive indices were 4% too high."}, "notes": ["Each transition is smeared by 0.1 eV, which limits how well an onset is placed.", "The onsets share the error of HSE06's gap. In our tests on 31 oxides and halides of Zn, Cd, Ga, In, Ge, Sn or Sb, HSE06's gap was nearly always narrower than the measured one, by 0.55 eV on average.", "The remaining notes are on the crystal's structure and ground state.", "The gap of a halide in r²SCAN+rVV10 is typically 25 to 35% too narrow, by our tests.", "With spin–orbit coupling a gap in r²SCAN+rVV10 is usually too narrow, so it needn't be nearer the real one than the gap without."], "structure": {"cell": {"a": 7.444, "c": 24.373}, "sites": [["K", "3a", 0, 0, 0], ["Li", "6c", 0, 0, 0.1676], ["Sb", "3b", 0, 0, 0.5], ["I", "18f", -0.003, 0.3241, 0.7632]], "relaxed_in": "r²SCAN+rVV10", "starting_structure": "a calculated one from the Alexandria database"}, "values": {"refractive_index_at_long_wavelengths": 2.21, "electronic_permittivity": 4.87, "refractive_index_at_589_nm": 2.42, "refractive_index_at_589_nm_by_polarisation": {"across c": 2.46, "along c": 2.33}, "birefringence_at_long_wavelengths": 0.086, "birefringence_at_589_nm": 0.132, "abbe_number": 5.9, "onset_of_direct_absorption_at_1_per_μm_eV": 3.05, "onset_above_band_gap_eV": 0.07, "onset_of_direct_absorption_at_10_per_μm_eV": 3.05, "direct_absorption_at_589_nm_per_μm": 0, "efficiency_of_an_ideal_solar_cell_0.5_μm_thick_by_direct_absorption_percent": 3.9}, "ground_state": {"method": "r²SCAN+rVV10", "program": "dft", "energy_above_hull_meV_per_atom": 26, "magnetic_order": "none"}, "notes_on_the_results": {"notes": ["Every transition is moved up by 0.40 eV, which without the coupling would make the least direct gap 3.37 eV, as in HSE06. The coupling narrows r²SCAN's least direct gap by 0.31 eV, to 2.65 eV, which the shift makes 3.05 eV. It narrows r²SCAN's band gap by 0.31 eV, and the same change turns the 3.30 eV in HSE06 into 2.99 eV.", "Up to 10 eV, the mean ε₂, smoothed by 0.1 eV, has peaks of 7.6 at 3.6 eV, 6.2 at 4.5 eV and 6.6 at 7.6 eV.", "Sunlight (AM1.5G) offers 1.9 mA/cm² above the band gap of 2.99 eV, of which a film 500 nm thick on a mirror, with no reflection at its front, absorbs 1.6 by direct transitions. With only the radiative loss of a perfect absorber with that gap, a film's efficiency would be 3.9%.", "Without the coupling, by the same functional and shift, absorption would reach 1 per μm at 3.37 eV, which is 0.07 eV above its band gap of 3.30 eV; the index at 589 nm would be 2.38; the Abbe number would be 7.4; a film's efficiency would be 1.9%."]}, "run_times": {"this_property": ["r²SCAN single point, 2 runs (10 atoms): 11 s (25 k-points) and 16 s (100 k-points) on 4 vCPUs (Intel Xeon).", "r²SCAN single point with band energies, 3 runs (10 atoms, 25 k-points): from 22 s (bands at 41 k-points) to 36 s (bands at 30 k-points) on 4 vCPUs (Intel Xeon), summing to 86 s.", "HSE06 single point with band energies (10 atoms, 25 k-points, bands at 5 k-points): 52 s on 16 vCPUs (Intel Xeon).", "r²SCAN+SOC single point with band energies (10 atoms, 25 k-points, with a search for the band edges over many further k-points): 17 s on 16 vCPUs (Intel Xeon).", "r²SCAN+SOC single point with independent-particle optics (10 atoms, 50 k-points, 1,350-point k-mesh for the optics, 264 bands): 11 min on 16 vCPUs (Intel Xeon).", "r²SCAN single point with independent-particle optics (10 atoms, 50 k-points, 1,350-point k-mesh for the optics, 132 bands): 28 s on 16 vCPUs (AMD EPYC).", "r²SCAN single point with independent-particle optics (10 atoms, 4×4×4 k-mesh, 132 bands, k·p interpolation between the k-points): 79 s on 4 vCPUs (Intel Xeon).", "Together these used 3.5 vCPU-hours."]}}